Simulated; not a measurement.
{"formula": "ScRh4PdGa2", "space_group": "P4/mmm", "property": "electric field gradients and quadrupole couplings", "method": {"name": "r²SCAN", "program": "our DFT code", "known_error": "In our tests on 74 crystals, none a known magnet or with a U, 83 quadrupole couplings lay typically 10% from the measured ones, but small ones can be far off, and in four salts with nearly degenerate d orbitals Fe's Mössbauer splittings were mostly 1.6 to 3 times too large."}, "notes": ["The gradients are for atoms at rest. Vzz is the tensor's principal value of largest size. A coupling is the size of eQVzz/h, for the isotope's tabulated quadrupole moment Q (Stone, IAEA, INDC(NDS)-0833, 2021). A site's number counts its element's sites in the structure's order.", "The gradient at Pd is what is left of large parts that cancel. In our repeats of gradients over 0.3 × 10²¹ V/m² that passed our other checks, our DFT code's and VASP's sizes differed by over a quarter at 3 of 36 sites of Pd and 12 of 55 of Pt.", "The gradients are those of the magnetic state, whose order, uneven filling of the orbitals or slight distortion can give a site a gradient or an asymmetry that the structure's symmetry forbids. Where it makes a site's atoms differ, the largest is given. An NQR line leaves out the hyperfine field of that order, which would split it."], "caution": "Some of these results are doubtful; see the notes after them.", "structure": {"cell": {"a": 4.352, "c": 6.103}, "sites": [["Sc", "1a", 0, 0, 0], ["Rh", "4i", 0, 0.5, 0.2542], ["Pd", "1d", 0.5, 0.5, 0.5], ["Ga", "1b", 0, 0, 0.5], ["Ga", "1c", 0.5, 0.5, 0]], "relaxed_in": "r²SCAN", "starting_structure": "a calculated one from the Open Quantum Materials Database"}, "values": {"sites": {"Sc": {"Vzz_1e21_V_per_m2": -0.17, "asymmetry": 0.0, "isotope": "45Sc", "quadrupole_coupling_size_MHz": 0.909, "highest_NQR_line_MHz": 0.195}, "Rh": {"Vzz_1e21_V_per_m2": -2.06, "asymmetry": 0.07}, "Pd": {"Vzz_1e21_V_per_m2": 0.27, "asymmetry": 0.0, "isotope": "105Pd", "quadrupole_coupling_size_MHz": 4.23, "highest_NQR_line_MHz": 1.27}, "Ga1": {"Vzz_1e21_V_per_m2": -1.31, "asymmetry": 0.0, "Vzz_axis": "along c", "isotope": "69Ga", "quadrupole_coupling_size_MHz": 5.4, "highest_NQR_line_MHz": 2.7}, "Ga2": {"Vzz_1e21_V_per_m2": 1.22, "asymmetry": 0.0, "Vzz_axis": "along c", "isotope": "69Ga", "quadrupole_coupling_size_MHz": 5.05, "highest_NQR_line_MHz": 2.53}}}, "ground_state": {"method": "r²SCAN", "program": "our DFT code", "energy_above_hull_meV_per_atom": 80, "magnetic_order": "ferromagnetic"}, "notes_on_the_results": {"notes": ["By Löwdin's projections, Ga1's p orbital along the axis of Vzz holds 0.76 electrons, and the two across it 0.75 each on average; Ga2's p orbital along the axis of Vzz holds 0.79 electrons, and the two across it 0.81 each on average. These counts move charge from anions to cations, so they compare only between sites with like neighbours, and to about 0.03 electron. In our tests an imbalance of under 0.2 electron followed the gradient poorly.", "At Sc, Rh and Pd, a coarser mesh of k-points may change the gradient by up to a quarter, or by 0.04 × 10²¹ V/m² where it is small.", "The remaining notes are on the crystal's structure and ground state.", "DFT often gives a metal weak moments that the real one lacks, so this one's may not be real."]}, "run_times": {"this_property": ["Our DFT code, r²SCAN single point with electric field gradients, 2 runs (8 atoms, spin-polarised): 42 s (1,694 k-points) and 60 s (3,380 k-points) on 16 vCPUs.", "Our DFT code, r²SCAN single point (8 atoms, 768 k-points, spin-polarised): 70 s on 4 vCPUs (AMD EPYC).", "Together these used 32 vCPU-minutes."]}}